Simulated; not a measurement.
{"formula": "Hf(SO4)2", "space_group": "Pnma", "property": "Seebeck coefficient against doping and temperature", "of": {"carriers": "electrons"}, "method": {"name": "Boltzmann equation at a constant relaxation time, on r²SCAN's bands with spin–orbit coupling", "program": "The DFT code and BoltzTraP2 26.3.1", "known_error": "In our only tests with gaps over 1 eV in r²SCAN, on three oxides and TiCoSb, whose gaps reach 2.2 eV, it fell short of all 14 measured coefficients, typically by a third. Our checks add no k-points between the lines that a note describes, so a value can occasionally be off by several times what they show, above all where many bands cross near an edge, as in a supercell."}, "notes": ["Each mass is that of one parabolic band with as many electrons and the same conductivity or Seebeck coefficient.", "While one sign of carrier conducts, the coefficient depends on how the relaxation time changes with energy, and not on its length. The second set of values has scattering in proportion to the density of states, which in doped crystals missed measurements by more, nearly always falling short, and sometimes had the wrong sign.", "The highest power factor is sought among the dopings of 10¹⁷ to 10²¹ per cm³ that give the coefficient the carriers' own sign, and leave the Fermi level within 0.5 eV of the gap.", "Doping only moves the Fermi level in the static crystal's bands, which is crude at 10²¹ per cm³. Phonon drag and polarons are left out, and whether the crystal can be so doped or so heated isn't calculated.", "The remaining notes are on the crystal's structure and ground state.", "The gap in r²SCAN is typically 20 to 30% too narrow, by our tests."], "caution": "Some of these results are doubtful; see the notes after them.", "structure": {"cell": {"a": 8.594, "b": 5.447, "c": 10.913}, "sites": [["Hf", "4c", 0.2448, 0.25, 0.1036], ["S", "4c", 0.1467, 0.25, 0.4072], ["S", "4c", 0.4986, 0.25, 0.6554], ["O", "4c", 0.07, 0.25, 0.9677], ["O", "4c", 0.1077, 0.25, 0.746], ["O", "4c", 0.2612, 0.25, 0.307], ["O", "4c", 0.4869, 0.25, 0.1428], ["O", "8d", 0.1057, 0.5327, 0.1621], ["O", "8d", 0.1674, 0.0287, 0.4825]], "relaxed_in": "r²SCAN", "starting_structure": "a calculated one from the Materials Cloud three-dimensional crystals database, as copied in the data set Massive Atomic Diversity"}, "values": {"net_doping_per_cm3": [1e+18, 1e+19, 1e+20, 1e+21], "seebeck_coefficient_microvolt_per_K": {"300 K": [-660, -461, -264, -81], "600 K": [-723, -524, -326, -132], "900 K": [-759, -561, -362, -166]}, "seebeck_coefficient_with_scattering_by_density_of_states_microvolt_per_K": {"300 K": [-636, -438, -242, -69], "600 K": [-698, -500, -301, -104], "900 K": [-730, -532, -333, -134]}, "seebeck_coefficient_by_axis_microvolt_per_K": {"a": {"300 K": [-652, -454, -258, -132], "600 K": [-816, -618, -424, -255], "900 K": [-882, -683, -486, -290]}, "b": {"300 K": [-663, -465, -268, -86], "600 K": [-725, -526, -328, -131], "900 K": [-757, -558, -360, -162]}, "c": {"300 K": [-638, -440, -240, -38], "600 K": [-696, -498, -300, -114], "900 K": [-742, -544, -346, -156]}}, "conductivity_over_relaxation_time_1e18_per_ohm_m_s": {"300 K": [0.017, 0.17, 1.7, 15], "600 K": [0.015, 0.15, 1.4, 13], "900 K": [0.011, 0.11, 1.1, 9.9]}, "conductivity_over_relaxation_time_by_axis_1e18_per_ohm_m_s": {"a": {"300 K": [0.00068, 0.0068, 0.066, 0.53], "600 K": [0.00076, 0.0076, 0.077, 0.89], "900 K": [0.001, 0.01, 0.1, 1.1]}, "b": {"300 K": [0.044, 0.44, 4.3, 40], "600 K": [0.038, 0.38, 3.7, 33], "900 K": [0.03, 0.3, 2.9, 26]}, "c": {"300 K": [0.0078, 0.077, 0.75, 4.7], "600 K": [0.0052, 0.052, 0.5, 3.7], "900 K": [0.0037, 0.037, 0.36, 2.9]}}, "fermi_level_above_the_conduction_band_bottom_eV": {"300 K": [-0.14, -0.08, -0.02, 0.08], "600 K": [-0.33, -0.21, -0.09, 0.06], "900 K": [-0.54, -0.37, -0.18, 0.02]}, "conductivity_mass_in_electron_masses": {"300 K": [1.6, 1.6, 1.6, 1.9], "600 K": [1.9, 1.9, 2.0, 2.2], "900 K": [2.5, 2.5, 2.5, 2.8]}, "seebeck_mass_in_electron_masses": {"300 K": [3.6, 3.6, 3.5, 2.8], "600 K": [3.0, 3.0, 2.9, 2.6], "900 K": [2.6, 2.6, 2.6, 2.4]}, "highest_power_factor_over_relaxation_time_1e10_W_per_m_K2_s": {"300 K": 15, "600 K": 24, "900 K": 28}, "doping_at_that_power_factor_per_cm3": {"300 K": 3e+20, "600 K": 6e+20, "900 K": 8e+20}, "seebeck_coefficient_at_that_power_factor_microvolt_per_K": {"300 K": -169, "600 K": -180, "900 K": -189}, "gap_of_these_bands_eV": 4.96}, "ground_state": {"method": "r²SCAN", "program": "dft", "energy_above_hull_meV_per_atom": 0, "magnetic_order": "none"}, "notes_on_the_results": {"notes": ["The bands have a gap of 4.96 eV, against a gap of 4.98 eV without spin–orbit coupling.", "Within 0.3 eV of their bottom, the conduction bands have minima at Γ (one valley), at the zone-boundary point k = (0.5, 0, 0) (one valley), at the zone-boundary point k = (0, 0, 0.5) (one valley, 0.07 eV higher), at Γ (one valley, 0.12 eV higher) and further off at other points. Here k is in the reciprocal axes of the conventional cell. Valleys with a barrier of under 15 meV between them count as one. Where two bands cross, the interpolation can make the crossing look like a valley.", "The sums count the calculated bands' states within 1.2 eV of the band edges, with BoltzTraP2's limit on the Fermi function's argument (fd._FD_XMAX) set to 60. For the second set, our script finds the mean squared velocity at each energy in bins of 0.005 meV, on up to eight randomly shifted k-meshes.", "BoltzTraP2 interpolated the bands from 253 k-points that symmetry leaves distinct, and misses further points near the edges by about 1 meV. The crystal's lattice planes lie up to 10.9 Å apart, so each k-point near a band edge was put on a line of 12 across the zone, at right angles to those planes. As a check, the sums were repeated with lines of half as many, and with a Fourier series that is smoother from one line to the next, each time with other random shifts. That changes the given tables of Seebeck coefficients and conductivities by 4% or less, with a coefficient's size taken as at least 86 μV/K and at most 500.", "The values without an axis are for grains of all orientations side by side. It can conduct under 5% as well along a as it does at best, so the coefficient there is of little use."]}, "run_times": {"this_property": ["r²SCAN+SOC single point with band energies, 3 runs (44 atoms, 24 k-points): from 1.9 min (bands at 24 k-points) to 2.4 min (bands at 59 k-points) on 16 vCPUs (Intel Xeon), summing to 6.3 min.", "r²SCAN+SOC single point with band energies, 2 runs (44 atoms, 24 k-points): 3.8 min (bands at 82 k-points) and 5.4 min (bands at 83 k-points) on 16 vCPUs (Intel Xeon).", "BoltzTraP2, band interpolation and Boltzmann transport, 3 runs (44 atoms, 28 bands): from 22 s (253 irreducible k-points) to 26 s (175 irreducible k-points) on 4 vCPUs (AMD EPYC), summing to 70 s.", "BoltzTraP2, band interpolation and search for valleys (44 atoms, 28 bands, 94 irreducible k-points): 2 s on 4 vCPUs (Intel Xeon).", "Together these used 4.2 vCPU-hours."]}}